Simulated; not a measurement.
{"formula": "Zr2Pd3In", "space_group": "P-3m1", "property": "orbital make-up of the electronic states", "method": {"name": "r²SCAN, with Löwdin's projections of the states", "program": "our DFT code", "known_error": "In our tests on 61 crystals, our DFT code and VASP agreed within 0.05 eV on a centre and 1 point on a share nine times in ten, but another choice of orbitals often changes a share by 10 to 60% of itself, and typically moves a centre by 0.1 eV, or by 0.3 for an early metal's d and 0.7 for a metal's p."}, "notes": ["Our DFT code projects the states on free atoms' orbitals, made orthogonal by Löwdin's method, and our own script averages over energy, so counts and shares are approximate.", "A shell's centre is the mean energy of the middle 80% of its filled states, over all its element's atoms, and its marks are the means around their 10% and 90% points. Its count includes its share of the bonds, so a formally empty shell has one too.", "Energies are from the Fermi level, and states are counted down to −12 eV, or −17 for Zr 4d, In 5s and In 5p. A shell may have gaps between its marks, so its centre is a mean and needn't be a level. Weight in a distant band can pull a mark far out, and the centre too.", "Densities of states are of both spins, and are converged to about 5%, except beside narrow peaks and in dips. Those at the Fermi level are averaged over about 0.1 eV, so beside a steep edge they take in its tail.", "The rest of the states lies in shells that aren't named, such as most elements' outer s, or in no orbital, as between the atoms. Most metals' empty p shells aren't projected on, so their neighbours' counts and shares take in part of that weight.", "These states are calculated without spin–orbit coupling, which would split In 5p."], "values": {"filled_shells": {"Zr 4d": {"electrons_per_atom": 2.9, "centre_eV": -2.65, "lower_mark_eV": -5.0, "upper_mark_eV": -0.3}, "Pd 4d": {"electrons_per_atom": 9.2, "centre_eV": -3.66, "lower_mark_eV": -4.8, "upper_mark_eV": -2.2}, "In 5s": {"electrons_per_atom": 1.2, "centre_eV": -6.21, "lower_mark_eV": -7.8, "upper_mark_eV": -1.9}, "In 5p": {"electrons_per_atom": 2.5, "centre_eV": -2.86, "lower_mark_eV": -5.2, "upper_mark_eV": -0.4}}, "states_at_the_fermi_level_per_eV_per_atom": 0.62, "mean_states_per_eV_per_atom_in_ranges_from_the_fermi_level": {"−1.5 to 0 eV": 0.61, "−0.3 to 0 eV": 0.62, "0 to 0.3 eV": 0.62, "0 to 1.5 eV": 0.65}, "shares_at_the_fermi_level_percent": {"Zr 4d": 56, "Pd 4d": 20, "In 5p": 12, "In 5s": 1, "the rest": 11}, "states_at_the_fermi_level_per_eV_per_atom_of_its_element": {"Zr 4d": 1.04, "Pd 4d": 0.25, "In 5s": 0.033, "In 5p": 0.46}}, "structure": {"cell": {"a": 4.679, "c": 11.578}, "sites": [["Zr", "1a", 0, 0, 0], ["Zr", "1b", 0, 0, 0.5], ["Zr", "2d", "1/3", "2/3", 0.1807], ["Pd", "2c", 0, 0, 0.2404], ["Pd", "2d", "1/3", "2/3", 0.4273], ["Pd", "2d", "1/3", "2/3", 0.939], ["In", "2d", "1/3", "2/3", 0.6681]], "relaxed_in": "r²SCAN", "starting_structure": "a calculated one from the Alexandria database"}, "ground_state": {"method": "r²SCAN", "program": "our DFT code", "energy_above_hull_meV_per_atom": 62, "magnetic_order": "none"}, "notes_on_the_results": {"notes": ["Within 1.5 eV of the Fermi level the density of states, per eV and atom and averaged over about 0.1 eV, is highest (1.03) at the upper end of that range. Within 1.5 eV of the Fermi level it is lowest (0.27) at +0.95 eV."]}, "run_times": {"this_property": ["Our DFT code, r²SCAN single point with density of states (12 atoms, 243 k-points, 1,536-point k-mesh for the density of states): 17 s on 16 vCPUs (AMD EPYC)."]}}